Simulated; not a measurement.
{"property": "capture of carriers at a defect's level", "host": "Hf₀.₅Zr₀.₅O₂ in hafnia's polar orthorhombic form, with Hf and Zr in alternate (001) planes", "formula": "HfZrO4", "space_group": "Pc", "defect": "Ga on a site of Hf next to Y on a site of Hf", "symbol": "Ga_Hf–Y_Hf", "level": "(0/-1)", "series": ["Capture at the levels of Ga_Hf–Y_Hf in Hf₀.₅Zr₀.₅O₂ in hafnia's polar orthorhombic form, with Hf and Zr in alternate (001) planes", "Capture at the (0/-1) level of Ga_Hf in Hf₀.₅Zr₀.₅O₂ in hafnia's polar orthorhombic form, with Hf and Zr in alternate (001) planes, alone and with a neighbouring defect", "Capture at the (0/-1) level of Y_Hf in Hf₀.₅Zr₀.₅O₂ in hafnia's polar orthorhombic form, with Hf and Zr in alternate (001) planes, alone and with a neighbouring defect"], "method": "Every value is calculated by DFT, and not measured, in our plane-wave PAW DFT code. Each is under its method's name: the screened hybrid HSE06; DD-r²SCAN, which is r²SCAN with a share of 1/ε∞ = 0.205 of unscreened exact exchange; the middle-range hybrid HISS; or plain r²SCAN, whose gap is too narrow. The cell has 144 sites, on r²SCAN's lattice, with one mean-value k-point and smooth cutoffs centred on 510 eV (HSE06 and HISS) and 540 eV (DD-r²SCAN and r²SCAN). Each charge's start came from a search of many sites, shapes and spins in r²SCAN and HSE06, on an earlier build. HSE06 relaxed those starts. To find two states that a downhill path joins, one charge's structure is then given the other charge and relaxed. Each method relaxed both states at those spins, and followed each along the line through the minima, with closed shells kept unpolarised. Lower electronic states were searched for at both minima's structures, and not at the other points. The points take a looser SCF tolerance than the default, which moved a test's energy by under 0.2 meV. Where the carrier leaves its orbital on the defect, the difference of the two curves is extended as a straight line. Levels have Kumagai and Oba's correction (Phys. Rev. B 89, 195205), and count from that method's own band edges. The ions beyond the cell are added, as a second vibration that a point charge displaces, to the relaxation energies, Huang–Rhys factors, light, barriers and cross-sections. Cross-sections follow Alkauskas, Yan and Van de Walle (Phys. Rev. B 90, 075202), on each method's anharmonic curves. All take HSE06's electron–phonon coupling with the bands within 26 meV of the edge, uncorrected for the cell's charge, and a point charge's Sommerfeld factor at HSE06's harmonic mean mass. That analysis is by our own code. There is no spin–orbit coupling, dispersion term, vibrational entropy or narrowing of the gap by vibrations.", "lab_check": {"result": "This kind missed most of the marks that were set before it was compared with measurements. Only its levels passed. The figures are HSE06's, mostly for Si, Ge and GaN, and no gate oxide or silicon nitride was checked.", "levels": "Passed in HSE06 and DD-r²SCAN, and missed in the other two. 55 of 57 were found, and missed by 0.13 eV on average (10% of the gap), and by up to 0.67. DD-r²SCAN's missed by 0.13, HISS's by 0.18 and r²SCAN's by 0.28. Differences within a host missed by 0.14 eV, which is 90% of their mean size, though those over 0.2 eV had the right sign in 93% of pairs. The only three in oxides (Ga₂O₃ and ZnO) were all about 0.4 eV too shallow (34 to 71% of their depth). HSE06's gaps of GaN and AlN are 8% too narrow, and the other hybrids' 5 to 16% too wide. Oxides' gaps may be further off.", "relaxation_energies": "Missed. 20 were too large by 0.17 eV on average (53% of the measured mean), as an offset and not a factor, and the other hybrids' were larger still. In GaN about 0.07 eV of that comes from how the measured ones are defined. Changes within a host were good to 28%, and those over 0.1 eV had the right sign in 96% of pairs. Ten phonon energies were 37% too low, largely as they leave out the ions beyond the cell.", "light": "Missed. All 16 energies were too low, by 0.45 eV on average (17%; DD-r²SCAN's missed by 12% and HISS's by 11%) and by up to 1.3 in ZnO, though changes over 0.2 eV within a host all had the right sign. Ten widths in GaN were within 11% on average, but their order was unreliable.", "cross_sections": "Missed badly. 30 of 44 got a value. The 16 that release under three times their relaxation energy were off by a median factor of 10, and by up to 10⁵. The other 14 were off by a median factor of about 6,000, and by up to 10¹⁰ or more, nearly all too low, as were all 7 at attractive centres.", "barriers": "Missed. The cross-sections' own had a value for only 11, which missed by 0.02 eV on average, or as much as their size. Of the 16 classical barriers on the curves, 8 were under 0.1 eV, and the rest were 0.12 to 2.3 eV. So a high barrier or a small cross-section here doesn't show that the real capture is slow."}, "known_error": "A random sample, of 69 levels of 25 defects, was repeated in HSE06 in a cell about twice as large, at one k-point. In gaps over 2 eV the levels moved by 0.3% of the gap on average, the relaxation energies by 1.5% of their mean and the barriers by 5% of theirs. In narrower gaps those were 1.3%, 7% and 27%, the last mostly in a few cases. Cross-sections typically moved under twofold, but at worst by over 10⁵ (in Ge). By the later, fuller set of those repeats, about one in nine distances between the minima, and one in seven Huang–Rhys factors, moved by 10% or more. Searching 26 crossings in all coordinates changed their barriers by about 20% of their mean, and lowered 5 by over 0.1 eV. In a small cell, VASP's HSE06 repeated 172 sums of the two relaxation energies to 0.3% of their mean in the wider gaps, and to 0.5% in the narrower. In one more it ended in another electronic state, and was 55% higher. A barrier that rests on an extended curve is rough. Searching 61 defects again, with three times the random moves, found a lower state at 7 of their 183 stable charges (4%).", "definitions": "Q is the mass-weighted distance along the straight line from the higher charge's minimum (x = 0) to the lower's (x = 1). A charge's relaxation energy is its energy at the other's structure above its own minimum. Its phonon energy is from the cell's curvature along Q about that minimum, and its Huang–Rhys factor counts the phonons in its relaxation. A barrier on the curves is the least classical energy at which the two states meet, with the carrier at its band's edge. Tunnelling or a crossing off the line can make a real activation energy far lower, and a repulsive centre's field adds to it. Marcus's is (released − λ)²/4λ, for the mean relaxation energy λ, where the two are within twofold. A capture is inverted if it releases more than the final charge's relaxation energy. Light's energies are vertical ones, between the level and that band's edge. They're given where they lie in the gap and both charges keep the carrier on the defect, and don't show that it glows. A width is at half height, for a Gaussian. It takes one vibration along the line for all those in the cell, and so is narrower than they would give wherever soft and stiff ones both take part. A cross-section is for direct capture by many phonons alone, into one final structure, and is the coefficient over √(3kT/m), with the density-of-states mass. It leaves out capture through excited or hydrogen-like states, other vibrations, Auger capture and light, so a real one can be far larger. The carrier is taken to be in its band, though many oxides trap holes by themselves. A host's atom between the sites, with an empty site beside it, has sometimes just swung aside by about 1 Å, with its bonds whole. A small v is a vacancy.", "notes_with_values_in_HSE06_unless_they_name_another_method": ["In this host HSE06 traps a hole with no defect, about 0.35 eV from its band's edge. So a defect binds one only by as much as its level is deeper than that.", "Some of these results are doubtful; see the notes after them."], "band_gap_eV": {"HSE06": 5.62, "DD-r²SCAN": 6.33, "HISS": 6.49, "r²SCAN": 4.47}, "level_above_valence_band_eV": {"HSE06": 1.68, "DD-r²SCAN": 1.79, "HISS": 2.21, "r²SCAN": 0.58}, "distance_between_the_minima_u½Å": {"HSE06": 4.69, "DD-r²SCAN": 5.09, "HISS": 5.3, "r²SCAN": 4.52}, "longest_move_of_an_atom_Å": {"HSE06": 0.77, "DD-r²SCAN": 0.83, "HISS": 0.88, "r²SCAN": 0.72}, "part_of_each_relaxation_energy_from_ions_beyond_the_cell_eV": 0.29, "states": [{"charge": 0, "net_spin_μB": 0, "structure_in_HSE06": "One O lies between the sites, with 1 O at 1.46 Å, 1 Ga at 1.93 Å and 1 Zr at 2.34 Å. One Y lies on a 7-fold site of Hf, with 7 O at 2.14 to 3.02 Å. One Ga lies 0.41 Å from a 7-fold site of Hf, with 6 O at 1.87 to 2.38 Å. A 3-fold site of O is empty, 1.05 Å from the O, 2.27 Å from the Y and 2.40 Å from the Ga.", "relaxation_is_a_rough_one_from_an_extended_curve_in": "HSE06 and DD-r²SCAN", "relaxation_energy_eV": {"HSE06": 2.7, "DD-r²SCAN": 2.86, "HISS": 3.67, "r²SCAN": 1.28}, "phonon_energy_meV": {"HSE06": 67, "DD-r²SCAN": 70, "HISS": 77, "r²SCAN": 60}, "Huang_Rhys_factor": {"HSE06": 39.0, "DD-r²SCAN": 40.0, "HISS": 47.0, "r²SCAN": 20.0}}, {"charge": -1, "net_spin_μB": 1, "structure_in_HSE06": "One Y lies on a 7-fold site of Hf, with 7 O at 2.15 to 2.51 Å. One Ga lies on a 7-fold site of Hf, with 6 O at 1.96 to 2.08 Å. Those two atoms are 3.96 Å apart.", "relaxation_energy_eV": {"HSE06": 4.05, "DD-r²SCAN": 4.31, "HISS": 4.52, "r²SCAN": 3.89}, "phonon_energy_meV": {"HSE06": 27, "DD-r²SCAN": 30, "HISS": 32, "r²SCAN": 30}, "Huang_Rhys_factor": {"HSE06": 140.0, "DD-r²SCAN": 140.0, "HISS": 130.0, "r²SCAN": 120.0}}], "electron_capture": {"reaction": "Ga_Hf–Y_Hf(0) + e⁻ → Ga_Hf–Y_Hf(-1)", "centre": "neutral", "energy_released_eV": {"HSE06": 3.94, "DD-r²SCAN": 4.54, "HISS": 4.29, "r²SCAN": 3.89}, "barrier_rests_on_an_extended_curve_in": "HSE06, DD-r²SCAN, HISS and r²SCAN", "barrier_on_the_curves_eV": {"HSE06": 0.01, "DD-r²SCAN": 0.0, "HISS": 0.02, "r²SCAN": 0.0}, "Marcus's_barrier_eV": {"HSE06": 0.02, "DD-r²SCAN": 0.06, "HISS": 0.0}, "emitted_light_eV": {"DD-r²SCAN": 0.23}, "no_cross_section": "No usable electron–phonon coupling was obtained."}, "hole_capture": {"reaction": "Ga_Hf–Y_Hf(-1) + h⁺ → Ga_Hf–Y_Hf(0)", "centre": "attractive", "energy_released_eV": {"HSE06": 1.68, "DD-r²SCAN": 1.79, "HISS": 2.21, "r²SCAN": 0.58}, "Marcus's_barrier_eV": {"HSE06": 0.21, "DD-r²SCAN": 0.23, "HISS": 0.22}, "absorbed_light_that_frees_the_carrier_eV": {"DD-r²SCAN": 6.1, "r²SCAN": 4.47}, "doubts_on_the_cross_section": "The coupling was taken at a minimum beyond the stretch over which the curves follow one orbital, so it may be another orbital's. An attractive centre often captures much faster through its hydrogen-like states.", "direct_multiphonon_cross_section_at_300_K_cm²": {"HSE06": 1.6e-17, "DD-r²SCAN": 7.2e-18, "HISS": 3.2e-19, "r²SCAN": 2.7e-20}, "its_range_among_the_hybrids_in_decades": 1.7, "in_HSE06": {"coupling_eV_per_u½Å": 0.022, "coupling_taken_at": "Ga_Hf–Y_Hf(0)", "Sommerfeld_factor_at_300_K": 9.0, "coefficient_at_300_K_cm³_per_s": 1.2e-10, "cross_section_cm²": {"150 K": 1.4e-19, "450 K": 1.3e-16}, "its_activation_energy_near_300_K_eV": 0.15}}, "agreement_between_methods": {"the_level_lies": {"in the gap's lower half": "HSE06, DD-r²SCAN, HISS and r²SCAN"}, "the_lower_barrier_on_the_curves_is": {"the electron's": "HSE06, DD-r²SCAN, HISS and r²SCAN"}, "the_electron's_capture_is": {"not inverted": "HSE06 and HISS", "inverted": "DD-r²SCAN and r²SCAN"}, "the_hole's_capture_is": {"not inverted": "HSE06, DD-r²SCAN, HISS and r²SCAN"}, "range_of_λ_among_the_hybrids_as_percent_of_its_mean": 19}, "atoms_in_HSE06": {"orbital_that_takes_the_carrier": "By Löwdin's projections at x = 0.43 and one k-point, which can make like atoms differ, it has 45% on O1 (mostly p) and 39% on O2 (mostly p), and 2% on the half of the atoms that is furthest from the defect.", "bonds_and_near_distances_that_change_most_Å_from_0_to_-1": ["O2–O1 1.457 → 2.362", "O1–Y1 3.285 → 2.514", "O2–Ga1 2.383 → 2.077", "Zr1–O2 2.924 → 3.168", "O3–Ga1 1.868 → 1.981", "O2–Hf1 2.146 → 2.050"], "columns": "atom | place at x = 0, in Å from the defect's middle | move to x = 1, in Å | moments at x = 0 and 1, in μB | Bader charges likewise", "nearest_atoms": ["O1 | 0.96 0.04 -0.52 | -0.77 -0.07 0.03 | 0.00 0.69 | -0.72 -0.92", "Y1 | -1.89 -1.34 0.37 | 0.08 0.03 -0.03 | 0.00 0.01 | 2.26 2.27", "Ga1 | 0.96 1.62 0.58 | 0.09 -0.20 -0.08 | 0.00 0.00 | 2.04 2.05", "O2 | 2.41 0.13 -0.58 | 0.12 0.16 0.15 | 0.00 0.21 | -0.77 -1.25", "O3 | -0.47 2.40 1.50 | 0.04 -0.05 -0.06 | 0.00 0.00 | -1.36 -1.37", "O4 | 2.16 2.77 1.61 | 0.01 -0.06 -0.02 | 0.00 0.00 | -1.38 -1.37", "O5 | 1.44 0.40 2.11 | -0.01 -0.04 0.03 | 0.00 0.00 | -1.36 -1.36", "O6 | 1.89 2.63 -0.90 | -0.03 0.04 -0.02 | 0.00 0.00 | -1.38 -1.38", "O7 | -2.63 0.47 -0.50 | -0.02 0.01 0.00 | 0.00 0.02 | -1.39 -1.38", "O8 | -3.23 -2.42 1.63 | 0.02 0.02 -0.01 | 0.00 0.00 | -1.38 -1.39", "O9 | -1.15 -0.27 2.18 | -0.04 -0.05 0.08 | 0.00 0.00 | -1.37 -1.36", "O10 | -0.62 -2.57 -1.01 | -0.01 -0.10 -0.01 | 0.00 0.00 | -1.42 -1.41", "Zr1 | 0.64 -1.37 -2.36 | -0.06 0.03 0.04 | 0.00 0.00 | 2.73 2.73", "O11 | -3.44 -2.41 -1.00 | 0.02 0.01 0.00 | 0.00 0.00 | -1.39 -1.39", "Hf1 | 3.54 -1.46 0.30 | -0.04 0.10 -0.02 | 0.00 0.00 | 2.77 2.77", "Zr2 | 3.16 1.39 -2.31 | -0.03 -0.04 0.08 | 0.00 0.00 | 2.74 2.74", "O12 | 5.11 -0.28 -0.48 | 0.09 -0.02 0.01 | 0.00 0.01 | -1.38 -1.38"]}, "curves_in_HSE06": {"columns": "x | Q in u½Å | the cell's energy in eV above its own minimum, of Ga_Hf–Y_Hf(0) | of Ga_Hf–Y_Hf(-1). Brackets mark a point that the curve leaves out, as one charge's electrons are changing their state there or before it, and a dash one that wasn't obtained.", "points": ["-0.36 | -1.71 | 2.662 | –", "-0.29 | -1.35 | 1.451 | –", "-0.21 | -0.96 | 0.636 | –", "-0.13 | -0.63 | 0.240 | (4.220)", "0.00 | 0.00 | 0.000 | (3.769)", "0.14 | 0.67 | 0.178 | 2.676", "0.29 | 1.34 | 0.579 | 1.637", "0.43 | 2.01 | 1.059 | 0.911", "0.57 | 2.68 | 1.523 | 0.448", "0.71 | 3.35 | 1.901 | 0.175", "0.86 | 4.02 | 2.161 | 0.039", "1.00 | 4.69 | (2.325) | 0.000", "1.26 | 5.93 | (2.559) | 0.130", "1.54 | 7.22 | (3.084) | 0.725", "1.71 | 8.01 | – | 1.431", "1.90 | 8.90 | – | 2.644"]}, "host_crystal": {"primitive_cell_Å": ["0.0000 5.0511 0.0000", "-0.0077 0.0000 5.0781", "5.2654 0.0000 -0.0080"], "supercell_matrix": [[-2, 1, -1], [1, -2, -1], [-1, -2, 1]], "nearest_image_Å": 12.5, "means_over_directions_in_r²SCAN": {"optical_permittivity": 4.88, "static_permittivity": 23.6, "mean_longitudinal_optical_phonon_meV": 83}, "masses_of_one_band_and_valley_in_HSE06": {"electron": {"density_of_states": 1.8, "harmonic_mean": 1.8}, "hole": {"density_of_states": 2.5, "harmonic_mean": 1.7}}}, "notes_on_the_results": {"notes_with_values_in_HSE06_unless_they_name_another_method": ["The search for starts, in HSE06 or r²SCAN, met a state well under its own lowest Ga_Hf–Y_Hf(0), at this charge or another, in which the host had rearranged further or another defect had formed. That state wasn't taken as a start.", "At the other charge's structure Ga_Hf–Y_Hf(0) has a lower electronic state than the one whose values are given: by 1.31 eV in HISS (net spin 2 μB) and 0.37 eV in r²SCAN (net spin 2 μB).", "Ga_Hf–Y_Hf(-1) is never the lowest charge (a negative U), by at least 0.29 eV: 0 and -2 are equal at 1.39 eV from the valence band's edge.", "The search for starts, in HSE06 or r²SCAN, met a state a little under its own lowest Ga_Hf–Y_Hf(-1), at this charge or another, in which the host had rearranged further or another defect had formed. That state wasn't taken as a start.", "When the search's Ga_Hf–Y_Hf(0), which is 0.64 eV above the lowest, was given an electron, it relaxed to a state 0.62 eV above the lowest Ga_Hf–Y_Hf(-1).", "In HSE06, DD-r²SCAN, HISS and r²SCAN the carrier changes its orbital on the defect between the minima. The curves keep to one orbital, so barriers beyond that change are less sure.", "In HSE06, DD-r²SCAN, HISS and r²SCAN an atom moves by over 0.6 Å, so one straight vibration describes the change only roughly.", "In r²SCAN the relaxation energy of Ga_Hf–Y_Hf(0) is from a calculated point that the curves leave out, where the carrier has partly spread. The extended curve passes above it, at 1.75 eV, since the spreading lowers that point and the extension can overshoot."]}, "run_times": ["HSE06 relaxation and search for lower electronic states in our DFT code, 4 runs (144 atoms): 30 to 57 s each on one H100.", "HSE06 in our DFT code: both charges' relaxations, the points of both curves, and the searches for lower electronic states (144 atoms): 297 s on one H100.", "HSE06 relaxation of the perfect supercell, and band edges in the primitive cell, in our DFT code (144 atoms): 24 s on one H200.", "HSE06 electron–phonon couplings with the band edges in our DFT code (144 atoms): 82 s on one H100.", "DD-r²SCAN in our DFT code: both charges' relaxations, the points of both curves, and the searches for lower electronic states (144 atoms): 357 s on one H100.", "DD-r²SCAN relaxation of the perfect supercell, and band edges in the primitive cell, in our DFT code (144 atoms): 24 s on one H200.", "HISS in our DFT code: both charges' relaxations, the points of both curves, and the searches for lower electronic states (144 atoms): 410 s on one H100.", "HISS relaxation of the perfect supercell, and band edges in the primitive cell, in our DFT code (144 atoms): 34 s on one H200.", "r²SCAN in our DFT code: both charges' relaxations, the points of both curves, and the searches for lower electronic states (144 atoms): 982 s on 32 vCPUs (Intel Xeon 6975P-C).", "r²SCAN relaxation of the perfect supercell, and band edges in the primitive cell, in our DFT code (144 atoms): 17 s on 32 vCPUs (AMD EPYC)."]}